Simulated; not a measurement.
{"property": "hyperfine couplings of a paramagnetic defect, as ESR and ENDOR would see them", "host": "rutile TiO₂", "formula": "TiO2", "defect": "Cr on a site of Ti", "symbol": "Cr_Ti", "charge": 0, "spin_S": "1", "method": "Every coupling is calculated by DFT, and not measured, in the plane-wave PAW program VASP 6.6.1 (a patched build), with the tensors as in Szász, Hornos, Marsman and Gali (Phys. Rev. B 88, 075202). Each is under its method's name: the screened hybrid HSE06; DD-PBE0, an unscreened hybrid with a share of 1/ε∞ = 0.143 of exact exchange (with ε∞ from r²SCAN in our DFT code); the meta-GGA r²SCAN; or the GGA PBEsol. With less exact exchange a trapped carrier tends to spread further. The cell has 144 sites, on r²SCAN's lattice from our DFT code, with the Γ point alone, a cutoff of 400 eV and the PAW files Cr_pv, O and Ti_sv. The starting structure and the spin came from an earlier search over sites, shapes and spins, in r²SCAN and HSE06 in our DFT code. HSE06 relaxed it at that spin, aiming at forces under 0.05 eV/Å. Each method was then made self-consistent at that one structure and spin, from HSE06's orbitals. The contact term includes VASP's perturbative term for the core's polarisation at Cr, O and Ti, which VASP finds with a GGA's potential in every method. No zero-field splitting is given, since this method can't give one for spins on heavier atoms or on separate anions. The calculation is scalar-relativistic, with no spin–orbit coupling, and so has no g shift and no orbital term. It has no vibrations either. Nuclear spins, moments and abundances are from EasySpin's table, after Stone (IAEA INDC(NDS)-0658 and 0650).", "lab_check": "For transition-metal guests' own nuclei, the method missed its check against 28 measured couplings: HSE06's median error in a coupling's size was 39%, with 8 within 30%. DD-PBE0's was 39%, r²SCAN's 51% and PBEsol's 48%. Even the 16 d³ and d⁵ ions of V to Fe, which have little orbital moment, were all too small in size in HSE06, by 30 to 57%. The 5 d⁷ and d⁸ ions of Co, Ni and Cu, whose orbital term is left out, were all too large, by 15 to 216%. For nuclei other than transition-metal guests' own, the method passed its check against 73 measured couplings of 45 centres: HSE06's median error in a coupling's size was 7%, with 65 within 30%. DD-PBE0's was 7%, r²SCAN's 10% and PBEsol's 19%. HSE06's median error in 16 measured quadrupole couplings' sizes was 8%, and 58 of 71 centres had the point group of their source's model. Signs weren't checked, and many of the measured values were read from abstracts or from others' tables. Another 8 measured centres have no finished calculation.", "known_error": "In tests in HSE06 on a few centres, the largest coupling of the atom with the most spin changed by up to 7% in a cell twice as large (5 centres, in SiC, AlN, Si₃N₄ and HfO₂), by up to 3% with a higher cutoff and finer grids (9 centres), and by under 1% when relaxed further (10). In the first two of those tests, weaker couplings changed by up to 11% and 6%. All of those were at the Γ point. For five more centres in smaller cells of InGaZnO₄, In₂O₃ and ZnO, three of them at a mean-value point, the higher cutoff and finer grids changed none by over 4%. In narrower gaps the spin reaches further, and the errors are larger: for Se⁺ in Si, in PBEsol, 512 sites on a mesh changed the nearest Si's coupling by about 20%, and a weaker one by over a factor of two. Each PAW file was tested on a few small radicals or free ions, against all-electron X2C in PySCF in the same functional, with the coupling's operator by our own code. Each isotope below has VASP's error in a for the worst test with s-like spin, and for the worst with pure p or d spin, whose a comes from polarisation alone, where there was such a test. Those errors are percentages of the all-electron HSE06 value, and a positive one lies on the side away from zero. With p or d spin, much of r²SCAN's and PBEsol's difference from HSE06 in a is this error in the core's treatment, so b and the atoms' spins compare the functionals more fairly. The field gradients weren't tested in that way. Quadrupole couplings of B, Zn, Ga, Ge and In may be somewhat off. Searching 47 defects again, with three times the random moves, found a state that was over 0.1 eV lower at 5 of their 154 stable charges (3%), all in oxides.", "definitions": "Couplings are for H = S·A·I, with the state's whole spin S, and include the sign of the isotope's magnetic moment. The isotropic part a is the contact term. The axial part b is half of the dipolar principal value of largest size, so an axial tensor has a + 2b along its axis and a − b across it. At g = 2, 28.0 MHz splits a line by 1 mT. Vzz is the electric field gradient's principal value of largest size, and η is |Vxx − Vyy|/|Vzz|. In the methods other than HSE06, b and Vzz are from the principal values whose axes lie nearest to HSE06's. An atom's spin is the net spin, in electrons, of all the space that is nearer to it than to any other atom, so a vacancy's is shared among its neighbours. The parts by angular momentum are those within its PAW sphere, which misses much of a diffuse orbital and can take in some of a neighbour's. Places are in Å from the defect's middle. They and the axes are in the Cartesian frame of the primitive cell below. A small v is a vacancy.", "notes": ["For Cr in r²SCAN we replaced the core term by that atom's d spin times the ratio of the two in the other methods. ", "Spin lies in the d shell of Cr. Except in high-spin d⁵ and octahedral d³, the missing orbital term can change its couplings by up to a factor of three, or even their sign."], "structure_in_HSE06": {"in_words": "One Cr lies on a 6-fold site of Ti, with 6 O at 1.76 to 2.08 Å.", "atoms_as_element_x_y_z_spin": ["Cr 0.00 0.00 0.00 2.03", "O -1.25 -1.25 0.00 -0.10", "O 0.98 -0.80 -1.46 0.01", "O -0.80 0.98 1.46 0.01", "O 0.98 -0.80 1.46 0.01", "O -0.80 0.98 -1.46 0.01", "O 1.47 1.47 0.00 -0.01"]}, "spin_on_all_atoms_by_element": {"HSE06": {"Cr": 2.03, "O": -0.1, "Ti": 0.07}, "DD-PBE0": {"Cr": 1.97, "O": -0.06, "Ti": 0.09}, "r²SCAN": {"Cr": 1.97, "O": -0.09, "Ti": 0.11}, "PBEsol": {"Cr": 1.85, "O": -0.01, "Ti": 0.16}}, "isotopes": {"⁵³Cr": {"I": "3/2", "γ/2π_MHz/T": -2.411, "Q_barn": -0.15, "natural_abundance_percent": 9.501, "tests_on_radicals": {"with pure d spin": {"all_electron_a_in_HSE06_MHz": 62.9, "VASP's_error_percent": {"HSE06": 1, "r²SCAN": 27, "PBEsol": 7}}}}, "¹⁷O": {"I": "5/2", "γ/2π_MHz/T": -5.774, "Q_barn": -0.0256, "natural_abundance_percent": 0.038, "tests_on_radicals": {"with s-like spin": {"all_electron_a_in_HSE06_MHz": -275, "VASP's_error_percent": {"HSE06": 3, "r²SCAN": 15, "PBEsol": 6}}, "with pure p spin": {"all_electron_a_in_HSE06_MHz": -58.8, "VASP's_error_percent": {"HSE06": 5, "r²SCAN": 69, "PBEsol": 19}}, "VASP's_error_in_b_in_HSE06_percent": 2}}, "⁴⁷Ti": {"I": "5/2", "γ/2π_MHz/T": -2.404, "Q_barn": 0.302, "natural_abundance_percent": 7.44, "tests_on_radicals": {"with pure d spin": {"all_electron_a_in_HSE06_MHz": 54.8, "VASP's_error_percent": {"HSE06": 21, "r²SCAN": -7}}, "with s-like spin": {"all_electron_a_in_HSE06_MHz": -40.1, "VASP's_error_percent": {"HSE06": -18, "r²SCAN": 28, "PBEsol": -20}}, "VASP's_error_in_b_in_HSE06_percent": 6}}}, "about_the_shells": "No symmetry was imposed on the runs. The approximate point group has those of the crystal's operations that keep the nearby atoms within 0.07 Å (0.2 Å in a flexible network, if its bonds match), and the main spins and their couplings within 15%, in HSE06 or on a mesh if one was run. Spins and tensors are averaged over it, since the supercell and its k-point often have less symmetry than the defect. Where they split like nuclei by more than that, the group found is too low. A shell is the nuclei of one element that lie about as far from the defect's middle and whose principal values match within about 5% of the largest, by symmetry or by chance. Its values are their mean, and its place, neighbours and axis are those of one of them. Only the defect's own atoms, those with the most spin and the most strongly coupled are given, and none that lies nearly as close to the defect's image in the next cell. The values are for one frozen structure, whose spin can be gathered on fewer atoms than ESR finds. A real centre that hops or tunnels between like distortions shows their average, and one on another of the host's sites may differ.", "approximate_point_group": "C2", "shells": [{"nucleus": "⁵³Cr", "count": 1, "role": "the defect's own and the one with the most spin in HSE06", "place_Å": "0.00 0.00 0.00", "neighbours": "6 O at 1.76 to 2.08 Å", "spin_on_each_atom": {"HSE06": 2.026, "DD-PBE0": 1.968, "r²SCAN": 1.974, "PBEsol": 1.85}, "spin_in_its_sphere_in_HSE06": {"s": 0.018, "p": 0.021, "d": 2.013}, "isotropic_a_MHz": {"HSE06": 29.0, "DD-PBE0": 27.8, "r²SCAN": 23.4, "PBEsol": 25.7}, "core's_part_of_a_in_HSE06_MHz": 58.4, "axial_b_MHz": {"HSE06": -9.53, "DD-PBE0": -9.39, "r²SCAN": -8.56, "PBEsol": -8.95}, "principal_values_in_HSE06_MHz": [41.5, 35.6, 9.95], "axis_of_b_in_HSE06": "0.06 -0.06 1.00", "quadrupole_coupling_eQVzz/h_MHz": {"HSE06": 31.6, "DD-PBE0": 29.6, "r²SCAN": 27.5, "PBEsol": 25.3}, "η_in_HSE06": 0.12}, {"nucleus": "¹⁷O", "count": 1, "place_Å": "-1.25 -1.25 0.00", "from_the_nearest_atom_with_the_most_spin_Å": 1.76, "neighbours": "1 Cr at 1.76 Å and 2 Ti at 2.09 Å", "spin_on_each_atom": {"HSE06": -0.102, "DD-PBE0": -0.078, "r²SCAN": -0.085, "PBEsol": -0.044}, "spin_in_its_sphere_in_HSE06": {"s": -0.003, "p": -0.102}, "isotropic_a_MHz": {"HSE06": 9.2, "DD-PBE0": 6.61, "r²SCAN": 8.23, "PBEsol": 5.02}, "core's_part_of_a_in_HSE06_MHz": -8.12, "axial_b_MHz": {"HSE06": 10.2, "DD-PBE0": 8.81, "r²SCAN": 9.06, "PBEsol": 6.57}, "principal_values_in_HSE06_MHz": [29.5, -7.12, 5.18], "axis_of_b_in_HSE06": "0.71 -0.71 -0.05", "quadrupole_coupling_eQVzz/h_MHz": {"HSE06": 2.68, "DD-PBE0": 2.54, "r²SCAN": 2.46, "PBEsol": 2.23}, "η_in_HSE06": 0.51}, {"nucleus": "¹⁷O", "count": 2, "place_Å": "-0.80 0.98 1.46", "from_the_nearest_atom_with_the_most_spin_Å": 1.93, "neighbours": "2 Ti at 1.90 to 2.01 Å and 1 Cr at 1.93 Å", "spin_on_each_atom": {"HSE06": 0.006, "DD-PBE0": 0.009, "r²SCAN": 0.006, "PBEsol": 0.013}, "spin_in_its_sphere_in_HSE06": {"s": -0.001, "p": -0.007}, "isotropic_a_MHz": {"HSE06": 2.35, "DD-PBE0": 1.94, "r²SCAN": 0.77, "PBEsol": 2.11}, "core's_part_of_a_in_HSE06_MHz": -0.38, "axial_b_MHz": {"HSE06": -2.03, "DD-PBE0": -2.06, "r²SCAN": -2.09, "PBEsol": -2.22}, "principal_values_in_HSE06_MHz": [6.37, 2.4, -1.72], "quadrupole_coupling_eQVzz/h_MHz": {"HSE06": -2.77, "DD-PBE0": -2.62, "r²SCAN": -2.51, "PBEsol": -2.37}, "η_in_HSE06": 0.72}, {"nucleus": "¹⁷O", "count": 2, "place_Å": "0.98 -0.80 1.46", "from_the_nearest_atom_with_the_most_spin_Å": 1.94, "neighbours": "2 Ti at 1.93 to 1.96 Å and 1 Cr at 1.94 Å", "spin_on_each_atom": {"HSE06": 0.01, "DD-PBE0": 0.013, "r²SCAN": 0.012, "PBEsol": 0.016}, "spin_in_its_sphere_in_HSE06": {"s": -0.001, "p": -0.004}, "isotropic_a_MHz": {"HSE06": 2.29, "DD-PBE0": 1.93, "r²SCAN": 0.45, "PBEsol": 2.13}, "core's_part_of_a_in_HSE06_MHz": -0.1, "axial_b_MHz": {"HSE06": 1.98, "DD-PBE0": 1.77, "r²SCAN": 1.41, "PBEsol": 1.58}, "principal_values_in_HSE06_MHz": [6.25, 1.77, -1.14], "axis_of_b_in_HSE06": "0.49 -0.34 0.80", "quadrupole_coupling_eQVzz/h_MHz": {"HSE06": -2.65, "DD-PBE0": -2.49, "r²SCAN": -2.39, "PBEsol": -2.22}, "η_in_HSE06": 0.89}, {"nucleus": "⁴⁷Ti", "count": 2, "place_Å": "0.04 0.10 2.92", "from_the_nearest_atom_with_the_most_spin_Å": 2.93, "neighbours": "6 O at 1.90 to 2.01 Å", "spin_on_each_atom": {"HSE06": 0.007, "DD-PBE0": 0.009, "r²SCAN": 0.011, "PBEsol": 0.015}, "spin_in_its_sphere_in_HSE06": {"s": 0.002, "p": 0.001, "d": 0.006}, "isotropic_a_MHz": {"HSE06": -2.86, "DD-PBE0": -3.04, "r²SCAN": -3.36, "PBEsol": -3.43}, "core's_part_of_a_in_HSE06_MHz": 0.16, "axial_b_MHz": {"HSE06": -0.24, "DD-PBE0": -0.24, "r²SCAN": -0.22, "PBEsol": -0.23}, "principal_values_in_HSE06_MHz": [-3.33, -2.79, -2.45], "axis_of_b_in_HSE06": "-0.01 -0.06 1.00", "quadrupole_coupling_eQVzz/h_MHz": {"HSE06": -20.6, "DD-PBE0": -19.9, "r²SCAN": -19.7, "PBEsol": -17.8}, "η_in_HSE06": 0.11}, {"nucleus": "¹⁷O", "count": 1, "place_Å": "1.47 1.47 0.00", "from_the_nearest_atom_with_the_most_spin_Å": 2.08, "neighbours": "2 Ti at 1.90 to 1.91 Å and 1 Cr at 2.08 Å", "spin_on_each_atom": {"HSE06": -0.006, "DD-PBE0": -0.004, "r²SCAN": -0.005, "PBEsol": -0.002}, "spin_in_its_sphere_in_HSE06": {"s": -0.001, "p": -0.011}, "isotropic_a_MHz": {"HSE06": 2.0, "DD-PBE0": 1.6, "r²SCAN": 0.94, "PBEsol": 1.64}, "core's_part_of_a_in_HSE06_MHz": -0.88, "axial_b_MHz": {"HSE06": 0.58, "DD-PBE0": 0.59, "r²SCAN": 0.65, "PBEsol": 0.55}, "principal_values_in_HSE06_MHz": [3.17, 1.86, 0.97], "axis_of_b_in_HSE06": "-0.71 0.71 0.06", "quadrupole_coupling_eQVzz/h_MHz": {"HSE06": -2.35, "DD-PBE0": -2.25, "r²SCAN": -2.14, "PBEsol": -2.12}, "η_in_HSE06": 0.43}, {"nucleus": "⁴⁷Ti", "count": 2, "place_Å": "-2.25 -2.29 1.52", "from_the_nearest_atom_with_the_most_spin_Å": 3.55, "neighbours": "6 O at 1.85 to 2.09 Å", "spin_on_each_atom": {"HSE06": 0.009, "DD-PBE0": 0.01, "r²SCAN": 0.012, "PBEsol": 0.014}, "spin_in_its_sphere_in_HSE06": {"s": 0.001, "p": 0.001, "d": 0.008}, "isotropic_a_MHz": {"HSE06": -0.9, "DD-PBE0": -0.87, "r²SCAN": -1.15, "PBEsol": -0.83}, "core's_part_of_a_in_HSE06_MHz": 0.23, "axial_b_MHz": {"HSE06": -0.24, "DD-PBE0": -0.26, "r²SCAN": -0.28, "PBEsol": -0.31}, "principal_values_in_HSE06_MHz": [-1.39, -0.67, -0.64], "axis_of_b_in_HSE06": "0.59 0.58 -0.55", "quadrupole_coupling_eQVzz/h_MHz": {"HSE06": -22.7, "DD-PBE0": -22.0, "r²SCAN": -21.9, "PBEsol": -20.5}, "η_in_HSE06": 0.21}, {"nucleus": "⁴⁷Ti", "count": 4, "place_Å": "2.37 -2.14 1.47", "from_the_nearest_atom_with_the_most_spin_Å": 3.52, "neighbours": "6 O at 1.92 to 2.05 Å", "spin_on_each_atom": {"HSE06": 0.007, "DD-PBE0": 0.009, "r²SCAN": 0.012, "PBEsol": 0.017}, "spin_in_its_sphere_in_HSE06": {"d": 0.007}, "isotropic_a_MHz": {"HSE06": -0.62, "DD-PBE0": -0.71, "r²SCAN": -0.94, "PBEsol": -0.88}, "core's_part_of_a_in_HSE06_MHz": 0.2, "axial_b_MHz": {"HSE06": -0.17, "DD-PBE0": -0.18, "r²SCAN": -0.19, "PBEsol": -0.22}, "principal_values_in_HSE06_MHz": [-0.96, -0.5, -0.41], "axis_of_b_in_HSE06": "0.69 -0.63 0.35", "quadrupole_coupling_eQVzz/h_MHz": {"HSE06": -19.3, "DD-PBE0": -18.5, "r²SCAN": -18.4, "PBEsol": -16.5}, "η_in_HSE06": 0.48}], "agreement_between_methods": {"about": "Each is against HSE06. The overlap is 1 − Σ|s − s′|/Σ(|s| + |s′|) over all atoms, and is 1 where their spins are the same. The counts and the mean are over the shells above that have a principal value of 5 MHz or more in HSE06, and the mean is of the changes' sizes, in the principal value whose axis lies nearest to that of HSE06's largest.", "DD-PBE0": {"overlap_of_the_atoms'_spins": 0.97, "shells_with_the_same_sign_of_a": "4 of 4", "same_strongest_shell": true, "mean_change_in_the_largest_principal_value_percent": 12}, "r²SCAN": {"overlap_of_the_atoms'_spins": 0.97, "shells_with_the_same_sign_of_a": "4 of 4", "same_strongest_shell": true, "mean_change_in_the_largest_principal_value_percent": 29}, "PBEsol": {"overlap_of_the_atoms'_spins": 0.92, "shells_with_the_same_sign_of_a": "4 of 4", "same_strongest_shell": true, "mean_change_in_the_largest_principal_value_percent": 20}}, "host_crystal": {"space_group": "P4_2/mnm", "primitive_cell_Å": ["0.0000 0.0000 2.9532", "4.5962 0.0000 0.0000", "0.0000 4.5962 0.0000"], "supercell_matrix": [[3, 0, 2], [-3, 2, 0], [-3, 0, 2]], "nearest_image_Å": 12.8}, "run_times": ["a rough start in PBEsol or PBEsol+U, an HSE06 relaxation, and the couplings in HSE06 and then in the three other methods, in VASP (144 atoms): 9,580 s on 16 vCPUs (AMD EPYC)."]}